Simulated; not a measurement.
{"formula": "In2O3", "crystal": "In2O3", "space_group": "Ia-3", "property": "how much a point defect lowers the lattice thermal conductivity", "of": {"defect": "P on In's site", "site": "24d (0.2838, 0, 0.25)", "charge": 2, "unpaired_electrons": 0, "guest's_distance_from_that_site_in_r²SCAN_Å": 0.44, "masses_amu": {"P": 31.0, "In": 114.8}, "1e20_per_cm3_as_percent_of_the_atoms": 0.13}, "series": ["Defects on In's site in In2O3, at a charge of +2, as scatterers of heat", "P on In's site in In2O3, at each charge, as a scatterer of heat", "P on In's site in different crystals, at a charge of +2, as a scatterer of heat"], "method": {"programs": "VASP 6.6.1 for the forces, phono3py 4.13 for three-phonon scattering and the Boltzmann equation, FourPhonon 1.3 for four-phonon scattering, and our own scripts for the sum over the three lowest branches, isotope scattering (by Tamura's formula), relaxations, force constants and T-matrix", "steps": ["The defect's spin and starting structure were taken from a separate search of ours in VASP, among several structures. By that search's energies in r²SCAN, set against HSE06's band edges, this is its stable charge for Fermi levels from 0 to 2.51 eV above the valence-band top, in a gap of 2.61 eV.", "It was relaxed in r²SCAN in supercells of 80 and 160 sites, and from r²SCAN's structure in HSE06 and in PBEsol in 80, each at that method's own lattice constants, in a uniform background charge. Its distances and stretching constants are given for the large supercell in r²SCAN, and for the small one in the other two.", "In each of those, force constants were calculated for the guest and its first neighbours, and for any far-moved or spin-bearing atoms and their neighbours, by moves of ±0.02 Å, with symmetry used for equivalent atoms. HSE06 and PBEsol take the change from the small supercell to the large one from r²SCAN. Further out, to about 9 Å, the change in the force constants comes from the defect's strain and the pure crystal's third-order constants.", "Each phonon's rate of scattering is the T-matrix's, which holds to all orders for one defect in an endless crystal (after Mingo and others, 2010). It's averaged over the defect's orientations, multiplied by the concentration, and added to the phonon's other rates. A rate that is given for a frequency is a weighted mean over the phonons within about 12% of it, each scaled to it as the fourth power (or within about 20% and as the square, for the pure crystal's). So near a sharp resonance it can be far from the rate at that very frequency. Mass and bonds interfere, so their separate parts don't add up to the whole. A resonance here is a frequency at which one scattering channel's phase shift rises through an odd multiple of π/2, where that channel scatters as strongly as it can. It may be sharp or very broad, and is counted only if the shift goes on by at least 0.1π before it falls back. The shifts are found with the crystal's spectrum smoothed over about 0.2% of its highest frequency, so a resonance that needs a sharper feature of that spectrum, such as a flat band's edge, isn't counted. In 200 tests on coarser grids of frequencies and wavevectors, 96% gave the same result within 3%. In the others the lowest resonance moved by up to 60%, or was found on only one grid.", "The pure crystal was relaxed in each method, at 0 K and with no thermal expansion. HSE06's was relaxed in r²SCAN with the hybrid's change in the forces and stress added, as found in a supercell of 80 atoms.", "Its harmonic force constants come from moving each atom by ±0.02 Å, in r²SCAN in a supercell of 160 atoms. HSE06's and PBEsol's are those, plus the method's own difference from r²SCAN in 80 atoms. Each supercell has one k-point, away from Γ, and a cutoff of 420 eV. The dipoles' long-range part has VASP's Born charges in PBEsol, and the electronic permittivity in r²SCAN from our DFT code. It's multiplied by 1.06 in HSE06 and 0.88 in PBEsol, as fitted to their distant force constants.", "Its third- and fourth-order constants were fitted to the forces in small, randomly shaken supercells, in r²SCAN and in PBEsol. HSE06 has no fit of its own. It takes r²SCAN's, with the third order multiplied by 1.03, the ratio of the two methods' cubic forces in one shaken supercell.", "The conductivity is the lattice's alone, with three-phonon, four-phonon and natural isotope scattering, and is a mean over directions unless one is named. Relaxation times were summed over a mesh of 343 wavevectors, except in the three lowest branches, which our own script summed over 6,000 distinct ones that crowd towards Γ. There the three- and four-phonon rates are interpolated, with the three-phonon ones near Γ calculated on meshes two and four times as fine. For longer waves than were calculated, both are taken to fall as the square of the frequency. What the full solution of the Boltzmann equation adds to the relaxation times' result was taken from a mesh of 125 wavevectors, and the tunnelling between branches was added."], "known_error": "This method missed our pass mark against measurements at 300 K. For 11 impurities that give few free carriers, r²SCAN's added thermal resistivity is typically off by a factor of 1.6, either way, where the mark was 1.5. The worst three are off by 2.5 to 3, and the conductivity itself typically by 22%. Of 21 pairs of their samples that differ clearly, 15 are in the right order. A twelfth impurity gave no result. No oxide is in that check. It's much worse for dopants that give free carriers. For five in Si, 3C-SiC and GaN, the measured added resistivity is typically four times r²SCAN's, and can be far more, probably because the carriers' own scattering is left out. So these values aren't those of a crystal with that many free carriers. The change in the force constants is cut off beyond the nearest atoms, in every method alike. Against r²SCAN's own forces for a frozen sound wave, on ten dopants, that put the bonds' part of the scattering off by about 10% in the middle of the acoustic band, and by a typical factor of 1.5 (2.7 at worst) at the lowest frequencies tested, either way. Against published calculations of 12 defects, r²SCAN's added resistivity is within 40% for nine. For three shallow dopants it's about two to four times smaller than theirs, which we haven't explained."}, "results": {"r²SCAN": {"mean_conductivity_at_300_K_without_free_carriers_W_per_m_K": {"pure": 12.9, "1e17 per cm³": 12.9, "1e18 per cm³": 12.7, "1e19 per cm³": 11.7, "1e20 per cm³": 7.88, "1e21 per cm³": 3.59}, "defects_per_cm3_that_lower_it_by": {"a tenth": 1.2e+19, "half": 2e+20}, "with_1e20_defects_per_cm3": {"fall_at_300_K_percent": 39, "added_thermal_resistivity_at_300_K_m_K_per_kW": 49, "conductivity_at_300_K_with_part_of_the_scattering_W_per_m_K": {"the change of mass alone": 12.4, "the change of the bonds alone": 7.72}, "other_conductivities_W_per_m_K": {"at 200 K": {"pure": 22.4, "with_defects": 10.9}, "at 400 K": {"pure": 9.29, "with_defects": 6.38}, "at 600 K": {"pure": 6.12, "with_defects": 4.75}, "with boundaries that limit free paths to 20 nm, at 300 K": {"pure": 3.85, "with_defects": 2.87}, "with boundaries that limit free paths to 100 nm, at 300 K": {"pure": 6.41, "with_defects": 4.05}, "with boundaries that limit free paths to 1000 nm, at 300 K": {"pure": 10.1, "with_defects": 5.89}}, "below_which_half_of_the_heat_is_carried_by_relaxation_times_at_300_K": {"frequency_THz": {"pure": 1.6}, "free_path_nm": {"pure": 140}}, "mean_scattering_rates_of_phonons_at_300_K_per_ns": {"0.5 THz": {"by_the_defects": 0.34, "by_their_mass_alone": 0.0082, "by_their_bonds_alone": 0.33, "in_the_pure_crystal": 4.0}, "1 THz": {"by_the_defects": 5.7, "by_their_mass_alone": 0.12, "by_their_bonds_alone": 5.9, "in_the_pure_crystal": 14}, "1.5 THz": {"by_the_defects": 38, "by_their_mass_alone": 0.58, "by_their_bonds_alone": 42, "in_the_pure_crystal": 30}, "2 THz": {"by_the_defects": 160, "by_their_mass_alone": 1.8, "by_their_bonds_alone": 180, "in_the_pure_crystal": 52}, "3 THz": {"by_the_defects": 170, "by_their_mass_alone": 8.5, "by_their_bonds_alone": 180, "in_the_pure_crystal": 110}, "4 THz": {"by_the_defects": 140, "by_their_mass_alone": 31, "by_their_bonds_alone": 160, "in_the_pure_crystal": 190}}}, "lowest_resonance": {"frequency_THz": 2.1}, "the_guest's_neighbours": [{"to": "2 O", "distance_Å": 1.55, "stretching_constant_eV_per_Å2": 26.4}, {"to": "2 O", "distance_Å": 1.58, "stretching_constant_eV_per_Å2": 20.9}, {"to": "2 O", "distance_Å": 2.84, "stretching_constant_eV_per_Å2": -1.8}], "In's_neighbours_in_the_pure_crystal": [{"to": "2 O", "distance_Å": 2.14, "stretching_constant_eV_per_Å2": 6.1}, {"to": "2 O", "distance_Å": 2.21, "stretching_constant_eV_per_Å2": 3.6}, {"to": "2 O", "distance_Å": 2.23, "stretching_constant_eV_per_Å2": 3.3}], "principal_stiffnesses_against_moving_that_atom_alone_eV_per_Å2": {"P": [44.9, 48.5, 59.8], "In in the pure crystal": [12.9, 16.6, 19.3]}}, "HSE06": {"mean_conductivity_at_300_K_without_free_carriers_W_per_m_K": {"pure": 12.3, "1e17 per cm³": 12.3, "1e18 per cm³": 12.2, "1e19 per cm³": 11.2, "1e20 per cm³": 7.63, "1e21 per cm³": 3.53}, "defects_per_cm3_that_lower_it_by": {"a tenth": 1.2e+19, "half": 2.1e+20}, "with_1e20_defects_per_cm3": {"fall_at_300_K_percent": 38, "added_thermal_resistivity_at_300_K_m_K_per_kW": 50, "conductivity_at_300_K_with_part_of_the_scattering_W_per_m_K": {"the change of mass alone": 11.9, "the change of the bonds alone": 7.47}, "other_conductivities_W_per_m_K": {"at 200 K": {"pure": 21.1, "with_defects": 10.6}, "at 400 K": {"pure": 8.93, "with_defects": 6.2}, "at 600 K": {"pure": 5.99, "with_defects": 4.68}, "with boundaries that limit free paths to 20 nm, at 300 K": {"pure": 3.85, "with_defects": 2.88}, "with boundaries that limit free paths to 100 nm, at 300 K": {"pure": 6.29, "with_defects": 4.01}, "with boundaries that limit free paths to 1000 nm, at 300 K": {"pure": 9.77, "with_defects": 5.77}}, "below_which_half_of_the_heat_is_carried_by_relaxation_times_at_300_K": {"frequency_THz": {"pure": 1.6}, "free_path_nm": {"pure": 130}}, "mean_scattering_rates_of_phonons_at_300_K_per_ns": {"0.5 THz": {"by_the_defects": 0.33, "by_their_mass_alone": 0.0076, "by_their_bonds_alone": 0.33, "in_the_pure_crystal": 4.2}, "1 THz": {"by_the_defects": 5.7, "by_their_mass_alone": 0.11, "by_their_bonds_alone": 5.8, "in_the_pure_crystal": 14}, "1.5 THz": {"by_the_defects": 37, "by_their_mass_alone": 0.55, "by_their_bonds_alone": 41, "in_the_pure_crystal": 32}, "2 THz": {"by_the_defects": 150, "by_their_mass_alone": 1.6, "by_their_bonds_alone": 180, "in_the_pure_crystal": 55}, "3 THz": {"by_the_defects": 180, "by_their_mass_alone": 8.3, "by_their_bonds_alone": 190, "in_the_pure_crystal": 120}, "4 THz": {"by_the_defects": 150, "by_their_mass_alone": 30, "by_their_bonds_alone": 160, "in_the_pure_crystal": 210}}}, "lowest_resonance": {"frequency_THz": 2.2}, "the_guest's_neighbours": [{"to": "2 O", "distance_Å": 1.55, "stretching_constant_eV_per_Å2": 27.9}, {"to": "2 O", "distance_Å": 1.58, "stretching_constant_eV_per_Å2": 21.6}, {"to": "2 O", "distance_Å": 2.85, "stretching_constant_eV_per_Å2": -1.9}], "In's_neighbours_in_the_pure_crystal": [{"to": "2 O", "distance_Å": 2.13, "stretching_constant_eV_per_Å2": 5.9}, {"to": "2 O", "distance_Å": 2.21, "stretching_constant_eV_per_Å2": 3.4}, {"to": "2 O", "distance_Å": 2.22, "stretching_constant_eV_per_Å2": 3.3}], "principal_stiffnesses_against_moving_that_atom_alone_eV_per_Å2": {"P": [47.1, 51.1, 63.9], "In in the pure crystal": [12.9, 16.7, 19.6]}}, "PBEsol": {"mean_conductivity_at_300_K_without_free_carriers_W_per_m_K": {"pure": 12.2, "1e17 per cm³": 12.2, "1e18 per cm³": 12.1, "1e19 per cm³": 11.1, "1e20 per cm³": 7.51, "1e21 per cm³": 3.43}, "defects_per_cm3_that_lower_it_by": {"a tenth": 1.2e+19, "half": 2e+20}, "with_1e20_defects_per_cm3": {"fall_at_300_K_percent": 38, "added_thermal_resistivity_at_300_K_m_K_per_kW": 51, "conductivity_at_300_K_with_part_of_the_scattering_W_per_m_K": {"the change of mass alone": 11.7, "the change of the bonds alone": 7.34}, "other_conductivities_W_per_m_K": {"at 200 K": {"pure": 21.1, "with_defects": 10.4}, "at 400 K": {"pure": 8.81, "with_defects": 6.07}, "at 600 K": {"pure": 5.85, "with_defects": 4.54}, "with boundaries that limit free paths to 20 nm, at 300 K": {"pure": 3.67, "with_defects": 2.74}, "with boundaries that limit free paths to 100 nm, at 300 K": {"pure": 6.1, "with_defects": 3.88}, "with boundaries that limit free paths to 1000 nm, at 300 K": {"pure": 9.62, "with_defects": 5.62}}, "below_which_half_of_the_heat_is_carried_by_relaxation_times_at_300_K": {"frequency_THz": {"pure": 1.5}, "free_path_nm": {"pure": 130}}, "mean_scattering_rates_of_phonons_at_300_K_per_ns": {"0.5 THz": {"by_the_defects": 0.38, "by_their_mass_alone": 0.0089, "by_their_bonds_alone": 0.38, "in_the_pure_crystal": 4.2}, "1 THz": {"by_the_defects": 6.5, "by_their_mass_alone": 0.13, "by_their_bonds_alone": 6.7, "in_the_pure_crystal": 14}, "1.5 THz": {"by_the_defects": 44, "by_their_mass_alone": 0.63, "by_their_bonds_alone": 49, "in_the_pure_crystal": 31}, "2 THz": {"by_the_defects": 160, "by_their_mass_alone": 1.9, "by_their_bonds_alone": 180, "in_the_pure_crystal": 56}, "3 THz": {"by_the_defects": 160, "by_their_mass_alone": 8.8, "by_their_bonds_alone": 170, "in_the_pure_crystal": 120}, "4 THz": {"by_the_defects": 140, "by_their_mass_alone": 30, "by_their_bonds_alone": 150, "in_the_pure_crystal": 190}}}, "lowest_resonance": {"frequency_THz": 2.1}, "the_guest's_neighbours": [{"to": "2 O", "distance_Å": 1.57, "stretching_constant_eV_per_Å2": 24.5}, {"to": "2 O", "distance_Å": 1.6, "stretching_constant_eV_per_Å2": 19.1}, {"to": "2 O", "distance_Å": 2.82, "stretching_constant_eV_per_Å2": -1.8}], "In's_neighbours_in_the_pure_crystal": [{"to": "2 O", "distance_Å": 2.14, "stretching_constant_eV_per_Å2": 5.8}, {"to": "2 O", "distance_Å": 2.21, "stretching_constant_eV_per_Å2": 3.5}, {"to": "2 O", "distance_Å": 2.23, "stretching_constant_eV_per_Å2": 3.3}], "principal_stiffnesses_against_moving_that_atom_alone_eV_per_Å2": {"P": [40.7, 44.4, 56.2], "In in the pure crystal": [12.3, 15.7, 18.3]}}}, "agreement": "At 300 K, 1e20 of these defects per cm³ lower the mean conductivity by 39% in r²SCAN, 38% in HSE06 and 38% in PBEsol. So the methods agree closely on the added resistivity, whose largest value is 1.04 times the smallest. Beside that of the In that it replaces, the guest's mean stiffness is 214% higher in r²SCAN, 229% higher in HSE06 and 205% higher in PBEsol. In every method the change of the bonds alone scatters more than that of mass. The lowest resonance is at 2.1 THz in r²SCAN, 2.2 THz in HSE06 and 2.1 THz in PBEsol.", "structure": {"host": {"cell_in_Å": {"r²SCAN": {"a": 10.176}, "HSE06": {"a": 10.151}, "PBEsol": {"a": 10.17}}, "sites_in_r²SCAN": [["In", "8a", 0.0, 0.0, 0.0], ["In", "24d", 0.2838, 0.0, 0.25], ["O", "48e", 0.0954, 0.1402, 0.6321]], "starting_structure": "a measured one from the Crystallography Open Database"}, "the_guest's_place_in_r²SCAN_as_fractions_of_the_cell": [0.24, 0.0, 0.25], "nearby_atoms_in_r²SCAN_in_Å_from_the_guest_with_x_along_a_and_y_in_the_plane_of_a_and_b": [["P", 0.0, 0.0, 0.0], ["O", 0.77, 0.93, -0.97], ["O", 0.77, -0.93, 0.97], ["O", -0.97, 0.86, 0.91], ["O", -0.97, -0.86, -0.91], ["O", 1.8, -1.66, -1.44], ["O", 1.8, 1.66, 1.45], ["In", 0.15, -2.25, -2.59], ["In", 0.15, 2.25, 2.6], ["In", -2.45, 0.02, -2.57], ["In", -2.45, -0.02, 2.57], ["In", -2.49, 2.59, 0.32], ["In", -2.49, -2.59, -0.32]]}, "notes": {"on all the methods": ["These values are for this defect alone, spread at random, with no clusters or precipitates. The higher concentrations may be far more than the crystal can dissolve.", "A charged defect comes with free carriers or with other defects that balance its charge, and their own scattering is left out, as is any heat that carriers conduct. For a shallow dopant, the free carriers can scatter more than the dopant does.", "The charge's pull on the ions is included only within the supercell. In 16 tests in r²SCAN, carrying it on to 11 Å by Coulomb's law typically raised the added resistivity by about 10% (from −4 to +21%), so it's probably a little low here, unless other charges screen that pull. The rates at the lowest frequencies typically rose by half, and at most nearly threefold, while some others fell. In 56 more tests it moved the lowest resonance by over 10% in about a tenth, and at most by a factor of two.", "Spin–orbit coupling is left out.", "In r²SCAN, the added resistivity at 1e20 per cm³ changes by 3.7% without the finest mesh of wavevectors, by relaxation times.", "The pure crystal's own force constants and scattering rates were calculated once beforehand, in 3,267 core-hours, which the runs below leave out.", "VASP prints its BRMIX warning once in a charged cell's first, rough run, since that starts from neutral atoms' density. That one is harmless."]}, "run_times": ["r²SCAN relaxation in VASP (80 atoms): 799 s on 16 vCPUs (Intel Xeon).", "r²SCAN force constants in VASP, 3 runs (80 atoms): 1,397 to 1,992 s each on 16 vCPUs (AMD EPYC, Intel Xeon).", "the change in the force constants, and the supercell's stability, 4 runs: 2 to 3 s each on 4 vCPUs (AMD EPYC, Intel Xeon).", "r²SCAN relaxation in VASP, 2 runs (160 atoms): 1,208 to 3,029 s each on 32 vCPUs (AMD EPYC, Intel Xeon).", "r²SCAN force constants in VASP, 8 runs (160 atoms): 1,855 to 5,959 s each on 32 vCPUs (AMD EPYC, Intel Xeon).", "the T-matrix, and the Boltzmann equation in phono3py, 3 runs: 253 to 300 s each on 16 vCPUs (AMD EPYC, Intel Xeon).", "the scattering's phase shifts, for any resonances, 3 runs: 77 to 91 s each on 16 vCPUs (AMD EPYC, Intel Xeon).", "HSE06 relaxation in VASP (80 atoms): 1,412 s on 32 vCPUs (AMD EPYC).", "HSE06 force constants in VASP, 8 runs (80 atoms): 1,155 to 2,303 s each on 32 vCPUs (AMD EPYC, Intel Xeon).", "PBEsol relaxation in VASP (80 atoms): 259 s on 16 vCPUs (Intel Xeon).", "PBEsol force constants in VASP (80 atoms): 2,321 s on 16 vCPUs (Intel Xeon)."]}